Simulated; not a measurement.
{"material": "amorphous SiO₂/largely crystalline HfO₂ with an oxide layer of 75% Tb and 25% Pr", "family": "dipole layers between amorphous silica and largely crystalline hafnia", "design": {"dopant": "Pr", "codopant": "Tb", "share": 75}, "added_cations_1e14_per_cm2": {"Pr": 1.81, "Tb": 5.44}, "method": "Learned potentials made this structure. NEP89 quenched the two films, and PET-MAD relaxed them, and then, with every mass set to 25 u, melted the middle of the stack at 5000 K, held it at 3200 K for 4.5 ps, cooled it to 1400 K in 9 ps and then to 100 K, and relaxed it. r²SCAN in our DFT code at 500 eV (PAW, Γ point, dipole correction) then relaxed it for up to 12 steps, towards 0.12 eV/Å. Atoms tagged 0 stayed where the potentials put them, and those tagged 2 moved as one body. The undoped stacks' and crystalline oxides' values were calculated beforehand in our DFT code, with the same PAW files. A threshold shift is the vacuum step of a blank, which is the same stack with a layer of HfO₂, less this stack's. The learned potential is poor for open 4f shells, so it melted La in place of Pr, and only the DFT relaxation tells the two apart. There Pr is trivalent, with its 4f electrons held in the core, so their levels are left out of the gap. The learned potential is poor for open 4f shells, so it melted Y in place of Tb, and only the DFT relaxation tells the two apart. There Tb is trivalent, with its 4f electrons held in the core, so their levels are left out of the gap.", "check_against_measurements": "This method missed its check: for six elements, differences between mean shifts were 0.32 V off, where 0.25 was allowed and predicting no change gives 0.44. That supports a large change's direction, and not its size. The other quantities are unchecked. No measured shift was compared for Pr. No measured shift was compared for Tb.", "limits": "There is no silicon channel, gate metal or fixed charge, and the layer was put at the interface by hand. The potentials have no explicit long-range electrostatics. PET-MAD's energies favour large dipoles more than r²SCAN's do, so it probably exaggerates differences between layers. The slab's free faces can set its gap. The melt's height is fixed by an assumed volume for each oxide, which the added thickness mostly repeats.", "note": "This is one small glass. Its step scatters from glass to glass by 0.6 to 1.2 V, depending on the layer, so only the mean of many is a prediction. A state's shares are as our DFT code divides it among the atoms, and another division would give other shares.", "caution": "Some of these results are doubtful; see the notes after them.", "zero_of_the_shifts": "The blank only adds HfO₂ to HfO₂, which should shift nothing, yet its vacuum step lies 0.26 ± 0.05 V from that of the stack with no layer, for an unknown cause. So the zero of these shifts is unsure by about that much, and those from the blank were mostly more negative than the measured ones.", "threshold_shift_of_all_cells_V": {"mean": -0.464, "standard_error": 0.074, "cells": 128, "mean_from_the_stack_with_no_layer": -0.199}, "r2SCAN": {"vacuum_step_hafnia_less_silica_eV": -2.604, "slab_gap_eV": 3.435, "highest_filled_state_shares": {"O": 0.95, "Si": 0.04, "Hf": 0.0, "Tb": 0.0, "Pr": 0.01}, "lowest_empty_state_shares": {"O": 0.39, "Si": 0.0, "Hf": 0.6, "Tb": 0.0, "Pr": 0.0}, "threshold_shift_V": 1.808, "largest_force_left_eV_per_angstrom": 0.091, "dopants": {"Pr": {"effective_coordination_number": 5.23, "oxygen_bond_angstrom": 2.386, "share_of_its_oxygens_on_Si": 0.5, "share_of_its_oxygens_on_Hf": 0.58}, "Tb": {"effective_coordination_number": 4.81, "oxygen_bond_angstrom": 2.256, "share_of_its_oxygens_on_Si": 0.56, "share_of_its_oxygens_on_Hf": 0.56}}, "Si_O_Si_bridges": 38, "oxygens_on_one_Si": 20, "O_O_bonds": 0}, "structure_from_the_learned_potentials": {"cell_angstrom": [10.5, 10.5, 29.0], "elements": "O Si O O Si O O O Si O O O Si Si O O Si O O Si Si Si O O O O O O O Si Si O O Si O Si Si O Si O O O O O O O Si O O Si O Si O Si O Si O O O Si O O O Si O O Si Si O O O O O O Hf O O Hf O Hf O Hf O O Hf O O O O O O Hf O O Hf Hf O O Hf O Hf O O O O O O Hf Hf Hf O Hf O Hf Hf O Hf O O O O Hf O O O Hf Hf O O Hf O O O Hf O O Hf O O O Hf O O O Tb O O O O O O O Tb O Tb O O Tb Tb O O Pr Pr Tb", "tags": "11101001111001111000000001101101110011010000100011111010011010010000101122212222121121212211212111112211211111222112112211221221122212111222122111111111111111111111", "positions_angstrom": [[0.258, 1.124, 14.301], [1.366, 10.437, 14.276], [6.028, 6.259, 8.843], [5.727, 4.44, 7.16], [4.774, 7.593, 14.743], [9.86, 3.636, 5.76], [4.069, 10.345, 7.499], [7.545, 7.7, 10.248], [6.12, 3.901, 11.152], [6.63, 3.938, 9.612], [4.448, 8.333, 16.217], [3.89, 1.062, 5.157], [5.192, 7.603, 5.945], [7.155, 9.144, 14.006], [1.516, 4.133, 9.438], [3.362, 5.594, 8.719], [1.763, 5.723, 8.995], [2.062, 2.992, 5.509], [9.553, 6.292, 5.918], [6.739, 4.906, 8.318], [4.602, 10.347, 5.954], [10.162, 10.208, 6.386], [0.714, 2.523, 7.697], [4.682, 3.587, 5.072], [3.867, 2.398, 7.415], [9.049, 7.07, 12.462], [4.45, 6.074, 15.159], [0.279, 1.008, 5.589], [8.98, 2.198, 9.23], [8.447, 8.592, 9.2], [3.622, 2.554, 5.796], [1.421, 6.666, 10.246], [2.722, 0.189, 15.273], [8.436, 8.196, 11.531], [6.201, 0.14, 6.121], [4.479, 6.776, 8.788], [10.256, 2.563, 15.008], [2.597, 5.566, 12.834], [4.22, 1.172, 8.441], [4.841, 4.869, 11.582], [7.399, 4.626, 5.184], [4.439, 8.884, 5.247], [8.222, 4.952, 7.632], [5.248, 6.187, 5.15], [5.644, 1.089, 9.164], [1.017, 6.368, 7.626], [5.783, 4.693, 5.568], [9.318, 7.638, 8.254], [0.746, 1.734, 10.148], [2.071, 2.744, 10.101], [4.119, 7.693, 10.058], [3.52, 4.285, 12.387], [10.17, 6.218, 14.995], [8.778, 4.847, 6.085], [1.998, 10.076, 12.846], [7.301, 9.563, 6.624], [8.658, 9.953, 5.845], [3.144, 1.64, 9.578], [2.596, 3.19, 11.59], [10.303, 7.266, 7.01], [7.414, 0.894, 11.185], [10.142, 0.188, 7.94], [4.367, 7.405, 7.315], [5.878, 1.004, 10.779], [7.586, 9.566, 8.227], [0.325, 8.695, 6.356], [10.347, 1.604, 8.708], [0.586, 2.57, 6.081], [7.468, 4.082, 12.03], [6.732, 8.081, 6.222], [9.342, 9.183, 10.501], [7.512, 9.156, 12.474], [8.793, 9.378, 21.913], [5.293, 6.655, 22.112], [1.794, 8.13, 23.498], [7.161, 5.206, 20.261], [3.535, 1.734, 23.922], [0.04, 0.293, 22.392], [5.286, 4.126, 21.916], [0.04, 5.542, 22.399], [9.018, 2.317, 16.074], [5.295, 8.129, 23.503], [3.462, 0.19, 20.282], [8.048, 0.031, 17.74], [7.041, 0.291, 22.399], [0.418, 2.823, 19.728], [7.039, 1.731, 23.927], [6.953, 0.15, 20.308], [0.043, 9.425, 23.865], [1.791, 6.655, 22.11], [2.93, 2.673, 19.196], [9.137, 3.939, 19.797], [1.79, 1.406, 22.106], [3.995, 8.263, 13.518], [8.787, 2.878, 23.503], [1.866, 4.285, 19.758], [6.401, 7.736, 14.512], [8.434, 9.224, 14.995], [9.758, 7.924, 15.853], [2.967, 8.065, 18.438], [1.788, 2.877, 23.499], [7.046, 9.425, 23.875], [8.31, 2.367, 19.073], [8.045, 7.493, 16.896], [3.543, 6.985, 23.922], [8.857, 5.134, 18.278], [3.624, 5.216, 20.28], [5.399, 4.386, 19.662], [7.503, 1.974, 17.336], [5.298, 4.144, 15.242], [0.04, 1.73, 23.923], [3.541, 5.542, 22.397], [8.792, 6.656, 22.111], [5.243, 9.816, 19.687], [2.255, 9.026, 16.718], [8.79, 1.408, 22.11], [7.609, 6.637, 18.63], [9.065, 7.905, 19.474], [3.545, 9.427, 23.874], [0.044, 6.983, 23.926], [10.47, 0.062, 20.163], [8.671, 9.842, 19.589], [5.298, 9.376, 21.917], [5.291, 1.404, 22.113], [0.169, 5.456, 20.306], [8.794, 8.129, 23.5], [7.04, 5.541, 22.4], [1.902, 5.64, 18.298], [5.898, 2.37, 16.014], [3.54, 0.292, 22.396], [7.031, 4.173, 23.877], [1.797, 9.376, 21.912], [7.014, 4.886, 15.008], [5.287, 2.879, 23.502], [5.779, 2.881, 18.538], [5.563, 5.88, 18.246], [1.706, 1.067, 19.643], [8.782, 4.128, 21.919], [7.045, 6.981, 23.928], [1.788, 4.126, 21.916], [3.645, 6.324, 17.343], [0.033, 4.173, 23.873], [3.536, 4.176, 23.874], [2.223, 7.03, 16.044], [1.675, 5.232, 14.904], [4.036, 3.556, 13.772], [6.4, 8.386, 18.923], [1.062, 3.282, 15.643], [4.902, 10.422, 11.445], [9.764, 3.441, 13.706], [3.772, 4.317, 16.728], [0.78, 9.142, 15.087], [4.177, 0.024, 13.352], [6.087, 10.237, 14.551], [6.544, 9.195, 16.729], [0.39, 8.405, 17.49], [5.203, 0.116, 17.887], [2.718, 7.631, 11.589], [0.916, 7.403, 19.321], [5.42, 2.458, 11.426], [1.985, 0.276, 17.89], [3.797, 1.917, 17.12], [9.082, 2.175, 11.476], [8.526, 5.278, 13.612]]}, "structure_after_r2SCAN": {"cell_angstrom": [10.5, 10.5, 29.0], "elements": "O Si O O Si O O O Si O O O Si Si O O Si O O Si Si Si O O O O O O O Si Si O O Si O Si Si O Si O O O O O O O Si O O Si O Si O Si O Si O O O Si O O O Si O O Si Si O O O O O O Hf O O Hf O Hf O Hf O O Hf O O O O O O Hf O O Hf Hf O O Hf O Hf O O O O O O Hf Hf Hf O Hf O Hf Hf O Hf O O O O Hf O O O Hf Hf O O Hf O O O Hf O O Hf O O O Hf O O O Tb O O O O O O O Tb O Tb O O Tb Tb O O Pr Pr Tb", "tags": "11101001111001111000000001101101110011010000100011111010011010010000101122212222121121212211212111112211211111222112112211221221122212111222122111111111111111111111", "positions_angstrom": [[0.217, 1.132, 14.302], [1.364, 10.49, 14.229], [6.026, 6.253, 8.856], [5.727, 4.44, 7.16], [4.709, 7.633, 14.662], [9.86, 3.636, 5.76], [4.069, 10.345, 7.499], [7.564, 7.679, 10.232], [6.123, 3.83, 11.146], [6.605, 3.922, 9.608], [4.386, 8.347, 16.148], [3.89, 1.062, 5.157], [5.192, 7.603, 5.945], [7.122, 9.176, 13.927], [1.521, 4.123, 9.429], [3.363, 5.593, 8.728], [1.758, 5.715, 8.981], [2.062, 2.992, 5.509], [9.553, 6.292, 5.918], [6.739, 4.906, 8.318], [4.602, 10.347, 5.954], [10.162, 10.208, 6.386], [0.714, 2.523, 7.697], [4.682, 3.587, 5.072], [3.867, 2.398, 7.415], [9.09, 7.102, 12.458], [4.415, 6.1, 15.064], [0.279, 1.008, 5.589], [8.996, 2.24, 9.224], [8.45, 8.591, 9.187], [3.622, 2.554, 5.796], [1.4, 6.649, 10.233], [2.703, 0.244, 15.238], [8.455, 8.196, 11.5], [6.201, 0.14, 6.121], [4.479, 6.776, 8.788], [10.232, 2.559, 15.027], [2.591, 5.572, 12.79], [4.22, 1.172, 8.441], [4.861, 4.802, 11.6], [7.399, 4.626, 5.184], [4.439, 8.884, 5.247], [8.222, 4.952, 7.632], [5.248, 6.187, 5.15], [5.66, 1.11, 9.138], [1.017, 6.368, 7.626], [5.783, 4.693, 5.568], [9.318, 7.638, 8.254], [0.743, 1.721, 10.152], [2.067, 2.733, 10.082], [4.118, 7.7, 10.052], [3.495, 4.281, 12.361], [10.165, 6.219, 14.961], [8.778, 4.847, 6.085], [1.999, 10.206, 12.789], [7.301, 9.563, 6.624], [8.658, 9.953, 5.845], [3.141, 1.618, 9.583], [2.591, 3.172, 11.574], [10.303, 7.266, 7.01], [7.465, 0.857, 11.149], [10.142, 0.188, 7.94], [4.367, 7.405, 7.315], [5.937, 0.945, 10.734], [7.586, 9.566, 8.227], [0.325, 8.695, 6.356], [10.347, 1.604, 8.708], [0.586, 2.57, 6.081], [7.488, 3.998, 12.017], [6.732, 8.081, 6.222], [9.361, 9.175, 10.48], [7.496, 9.142, 12.412], [8.772, 9.252, 21.803], [5.272, 6.529, 22.002], [1.773, 8.003, 23.388], [7.144, 5.122, 20.153], [3.514, 1.608, 23.812], [0.019, 0.167, 22.282], [5.266, 4.0, 21.806], [0.019, 5.416, 22.289], [8.934, 2.298, 16.006], [5.275, 8.002, 23.393], [3.431, 0.119, 20.192], [8.048, -0.03, 17.646], [7.02, 0.165, 22.289], [0.37, 2.763, 19.612], [7.018, 1.605, 23.817], [6.925, 0.034, 20.205], [0.022, 9.298, 23.755], [1.77, 6.529, 22.0], [2.888, 2.62, 19.083], [9.091, 3.873, 19.668], [1.769, 1.279, 21.996], [3.936, 8.361, 13.476], [8.766, 2.752, 23.393], [1.821, 4.236, 19.634], [6.34, 7.786, 14.46], [8.397, 9.22, 14.93], [9.76, 7.941, 15.761], [2.974, 8.071, 18.375], [1.767, 2.751, 23.39], [7.026, 9.299, 23.766], [8.223, 2.314, 18.977], [8.054, 7.446, 16.792], [3.522, 6.859, 23.812], [8.813, 5.053, 18.146], [3.59, 5.138, 20.181], [5.372, 4.335, 19.549], [7.406, 1.904, 17.248], [5.263, 4.17, 15.176], [0.019, 1.604, 23.813], [3.52, 5.416, 22.287], [8.771, 6.529, 22.001], [5.193, 9.744, 19.546], [2.245, 9.023, 16.632], [8.769, 1.282, 22.0], [7.583, 6.572, 18.49], [9.019, 7.833, 19.368], [3.524, 9.301, 23.764], [0.024, 6.856, 23.816], [10.464, -0.044, 20.054], [8.648, 9.769, 19.472], [5.278, 9.25, 21.807], [5.27, 1.278, 22.003], [0.131, 5.386, 20.205], [8.773, 8.003, 23.39], [7.02, 5.414, 22.29], [1.871, 5.655, 18.24], [5.816, 2.376, 15.91], [3.52, 0.165, 22.286], [7.01, 4.047, 23.767], [1.776, 9.25, 21.803], [6.975, 4.933, 14.972], [5.266, 2.753, 23.392], [5.712, 2.835, 18.427], [5.546, 5.813, 18.135], [1.682, 1.026, 19.546], [8.761, 4.002, 21.809], [7.024, 6.855, 23.818], [1.767, 4.0, 21.806], [3.609, 6.321, 17.265], [0.012, 4.047, 23.763], [3.515, 4.05, 23.764], [2.191, 7.008, 15.984], [1.631, 5.167, 14.859], [3.956, 3.527, 13.758], [6.337, 8.309, 18.782], [1.03, 3.224, 15.736], [4.963, 10.338, 11.369], [9.844, 3.495, 13.728], [3.706, 4.321, 16.638], [0.799, 9.154, 14.994], [4.187, 0.192, 13.238], [6.067, 10.281, 14.464], [6.535, 9.14, 16.618], [0.373, 8.394, 17.416], [5.224, 0.138, 17.799], [2.679, 7.693, 11.547], [0.908, 7.411, 19.282], [5.445, 2.373, 11.446], [1.984, 0.247, 17.807], [3.724, 1.91, 17.0], [9.115, 2.206, 11.459], [8.522, 5.285, 13.578]]}, "notes_on_the_results": {"known_limit": "Where our DFT code holds a lanthanide's 4f shell in the core, it uses pslibrary's PAW files with an added f projector. That projector was set by agreement with VASP, so a repeat in VASP isn't wholly independent. "}, "run_times": ["melt and quench of 2 cells with the learned potential PET-MAD, 64 runs (164 atoms): 2,642 to 5,636 s each on 4 vCPUs (AMD EPYC, Intel Xeon).", "r²SCAN relaxation in our DFT code, 128 runs (164 atoms): 145 to 1,518 s each on 16 vCPUs (AMD EPYC, Intel Xeon).", "HSE06 single point in our DFT code, 4 runs (164 atoms): 459 to 726 s each on 16 vCPUs (AMD EPYC)."]}